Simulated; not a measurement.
{"formula": "KCuGa2Cl8", "space_group": "P-3", "property": "Bader charges", "method": {"name": "r²SCAN+rVV10, with Bader's analysis of the density", "program": "our DFT code", "known_error": "In our tests on over 100 crystals, our DFT code's and VASP's mean charges of an element differed by 0.01 e in the median, and by about 0.3 e at most, in perchlorates, where our DFT code's match a calculation with all the electrons."}, "notes": ["A Bader charge is not an oxidation state: in a salt it's usually smaller, and in an alloy it also counts how the atoms share the space.", "Our own script averages the atoms' charges, and gives any maximum of the density on a bond between two like atoms of a non-metal or metalloid to those atoms.", "The remaining notes are on the crystal's structure and ground state.", "r²SCAN binds monovalent Cu in halides too weakly against divalent Cu and the metal, by 0.3 to 0.5 eV for each Cu atom in our tests against measurement. So it makes the real CuCl, CuBr and CuI unstable, and halides with less Cu too stable.", "r²SCAN+rVV10 puts Cu's and Ag's filled d levels too high, so such a compound's gap is typically 1 to 2 eV too narrow, and can close."], "structure": {"cell": {"a": 6.203, "c": 8.775}, "sites": [["K", "1a", 0, 0, 0], ["Cu", "1b", 0, 0, 0.5], ["Ga", "2d", "1/3", "2/3", 0.2556], ["Cl", "2d", "1/3", "2/3", 0.0066], ["Cl", "6g", 0.0015, 0.3238, 0.3296]], "relaxed_in": "r²SCAN+rVV10", "starting_structure": "a calculated one from the Alexandria database"}, "values": {"mean_charges_e": {"K": 0.9, "Cu": 0.73, "Ga": 1.63, "Cl": -0.61}, "mean_basin_volumes_Å3": {"K": 23.1, "Cu": 12.0, "Ga": 11.0, "Cl": 29.4}}, "ground_state": {"method": "r²SCAN+rVV10", "program": "our DFT code", "energy_above_hull_meV_per_atom": 28, "magnetic_order": "none"}, "run_times": {"this_property": ["Our DFT code, r²SCAN+rVV10 single point with Bader charges (12 atoms, 144 k-points): 50 s on 4 vCPUs (Intel Xeon)."]}}